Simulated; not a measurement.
{"formula": "HoPO4", "space_group": "I4_1/amd", "property": "relaxed structure and ground state", "method": {"name": "r²SCAN0", "program": "our DFT code", "in_general": "The crystal is relaxed with density functional theory in our DFT code, a plane-wave PAW code, using r²SCAN0, a hybrid of r²SCAN with a quarter of exact exchange, with spin. DFT starts from a learned potential's guess (PET-MAD or PET-OMat) where that lies near the starting structure, and from the starting structure too where the guess goes far. A few collinear magnetic orders are tried wherever a moment survives, and the relaxation keeps the starting symmetry unless such an order lowers it. All this is at 0 K, for perfectly ordered crystals, without zero-point energy, spin–orbit coupling, a Hubbard U or long-range dispersion forces. Here r²SCAN relaxes each crystal first and searches its magnetic orders. r²SCAN0 then relaxes it again on a coarser k-mesh, and its energy is corrected to the usual mesh by the change that r²SCAN shows between the two. In HSE06, where we tested it, that leaves an error of about 2 meV per atom in an insulator, and up to 20 in a metal. Where both functionals give a crystal no moments and a gap of over 0.15 eV, and r²SCAN shows that the coarser mesh displaces its structure, that is corrected in the same way.", "caveats": ["Holding 4f in the core can leave false steps in formation energy against La and Lu, which keep it in the valence. We haven't measured them in r²SCAN0. A frozen 4f shell overstates the lanthanides' contraction. In our r²SCAN tests against measured cells, insulators' volumes were typically 2% too large with Pr or Nd and 1 to 2% too small with Dy to Tm, against 0.5% too large with Y, La or Lu.", "Our PAW files hold the 4f electrons of Ho in the core, as those of a trivalent ion, so its 4f moments and levels are left out unless a method treats that shell by name."]}, "notes": ["Ho is calculated as trivalent, with its 4f electrons held in the core, so their moment and levels are left out. Its PAW file is pslibrary's, regenerated by Quantum ESPRESSO 7.5's atomic code with an added f projector that was set by agreement with VASP.", "Holding 4f in the core can leave false steps in formation energy against La and Lu, which keep it in the valence. We haven't measured them in r²SCAN0. A frozen 4f shell overstates the lanthanides' contraction. In our r²SCAN tests against measured cells, insulators' volumes were typically 2% too large with Pr or Nd and 1 to 2% too small with Dy to Tm, against 0.5% too large with Y, La or Lu."], "values": {"volume_Å3_per_atom": 11.6, "density_g_per_cm3": 6.2, "formation_energy_eV_per_atom": -3.405, "band_gap_eV": 9.29, "least_direct_gap_eV": 9.41, "magnetic_order_without_4f_moments": "none"}, "structure": {"origin_choice": 2, "cell": {"a": 6.83, "c": 5.967}, "sites": [["Ho", "4a", 0, 0.75, 0.125], ["P", "4b", 0, 0.25, 0.375], ["O", "16h", 0, 0.0749, 0.2151]], "relaxed_in": "r²SCAN0", "starting_structure": "a measured one from the Crystallography Open Database", "before_relaxation": {"space_group": "I4_1/amd", "origin_choice": 2, "cell": {"a": 6.877, "c": 6.018}, "sites": [["Ho", "4a", 0, 0.75, 0.125], ["P", "4b", 0, 0.25, 0.375], ["O", "16h", 0, 0.0757, 0.2165]]}}, "measured": ["Measured at an unlisted temperature: a = 6.877 Å and c = 6.018 Å (Ni et al., American Mineralogist 80, 21, 1995; COD 9001657). The relaxed volume is 2.2% smaller. In the measured cell, the relaxed fractional coordinates put every atom within 0.01 Å of its measured place."], "notes_on_the_results": {"notes": ["Relaxed HoPO₄: space group I4_1/amd, 12 atoms in the primitive cell, 11.60 Å³ per atom, 6.20 g/cm³", "Neighbours: Ho has 8 O (4 at 2.28 and 4 at 2.36 Å) [distorted HoO₈ triangular dodecahedron]. P has 4 O at 1.53 Å. O has 1 P at 1.53 Å and 2 Ho at 2.28 and 2.36 Å. The shortest Ho–Ho distance is 3.73 Å.", "Formation energy: −3.405 eV per atom, from hcp Ho (space group P6_3/mmc, with weak ferromagnetic 5d moments in r²SCAN0), black P (space group Cmce; measured enthalpies start from red P or else from white P, which lies higher) and O₂ molecules.", "Magnetism: no moments. Ho's 4f moment is left out, since its 4f electrons are held in the core.", "r²SCAN had relaxed the crystal to 11.76 Å³ per atom.", "Band gap (r²SCAN0): 9.29 eV, indirect, from Γ to a point near k = (0.34, 0.34, 0). The least direct gap is 9.41 eV, at Γ. On this structure r²SCAN's gap is 6.92 eV, and its least direct gap is 7.08 eV. Here k is in the reciprocal axes of the conventional cell."]}, "run_times": {"this_calculation": ["Our DFT code, r²SCAN single point, 4 runs (12 atoms): from 11 s (3×3×3 k-mesh) to 20 s (4×4×4 k-mesh, spin-polarised) on 4 vCPUs (Intel Xeon), summing to 65 s.", "Our DFT code, r²SCAN relaxation (12 atoms, 4×4×4 k-mesh, 6 steps): 21 s on 4 vCPUs (Intel Xeon).", "Our DFT code, r²SCAN0 relaxation (12 atoms, 3×3×3 k-mesh, 6 steps): 52 s on 16 vCPUs (Intel Xeon).", "Our DFT code, r²SCAN single point with band energies, 2 runs (12 atoms, 4×4×4 k-mesh): 12 s (bands at 10 k-points) and 16 s (bands at 51 k-points) on 4 vCPUs (Intel Xeon).", "Our DFT code, r²SCAN0 single point with band energies (12 atoms, 32 k-points, bands at 1 k-point): 26 s on 16 vCPUs (AMD EPYC).", "Together these used 28 vCPU-minutes."]}}